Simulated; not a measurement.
{"formula": "Cs2PbTeSe", "space_group": "P2_1/m", "property": "orbital make-up of the electronic states", "method": {"name": "r²SCAN+rVV10, with Löwdin's projections of the states", "program": "our DFT code", "known_error": "In our tests on 61 crystals, our DFT code and VASP agreed within 0.05 eV on a centre and 1 point on a share nine times in ten, but another choice of orbitals often changes a share by 10 to 60% of itself, and typically moves a centre by 0.1 eV, or by 0.3 for an early metal's d and 0.7 for a metal's p."}, "notes": ["Our DFT code projects the states on free atoms' orbitals, made orthogonal by Löwdin's method, and our own script averages over energy, so counts and shares are approximate.", "A shell's centre is the mean energy of the middle 80% of its filled states, over all its element's atoms, and its marks are the means around their 10% and 90% points. Its count includes its share of the bonds, so a formally empty shell has one too.", "Energies are from the valence-band top, and states are counted down to −17 eV. A shell may have gaps between its marks, so its centre is a mean and needn't be a level. Weight in a distant band can pull a mark far out, and the centre too.", "The shares of the highest filled and the lowest empty state are means over any states that are degenerate with them. Those within 0.3 eV can differ, since a flatter band nearby can outweigh that state.", "The rest of the states lies in shells that aren't named, such as most elements' outer s, or in no orbital, as between the atoms. Most metals' empty p shells aren't projected on, so their neighbours' counts and shares take in part of that weight.", "The empty d shell of Cs isn't projected on, so the other atoms' shares take in part of that weight.", "These states are calculated without spin–orbit coupling, which would split Cs 5p, Pb 6p, Se 4p and Te 5p.", "The remaining notes are on the crystal's structure and ground state.", "Without spin–orbit coupling, the gap in r²SCAN+rVV10 of a compound of Pb, Bi or Po can be far wider than the real one, as it is in PbTe and Bi₂Te₃.", "With spin–orbit coupling a gap in r²SCAN+rVV10 is usually too narrow, so it needn't be nearer the real one than the gap without."], "structure": {"cell": {"a": 9.911, "b": 4.694, "c": 10.522, "beta": 101.81}, "sites": [["Cs", "2e", 0.1381, 0.25, 0.3854], ["Cs", "2e", 0.2915, 0.25, 0.9066], ["Pb", "2e", 0.5168, 0.25, 0.3759], ["Te", "2e", 0.629, 0.25, 0.7942], ["Se", "2e", 0.779, 0.25, 0.3487]], "relaxed_in": "r²SCAN+rVV10", "starting_structure": "a calculated one from the Alexandria database"}, "values": {"filled_shells": {"Cs 5p": {"electrons_per_atom": 6.0, "centre_eV": -8.47, "lower_mark_eV": -8.7, "upper_mark_eV": -8.2}, "Pb 6s": {"electrons_per_atom": 1.8, "centre_eV": -7.49, "lower_mark_eV": -10.7, "upper_mark_eV": -3.1}, "Pb 6p": {"electrons_per_atom": 2.0, "centre_eV": null, "lower_mark_eV": null, "upper_mark_eV": -0.9}, "Te 5s": {"electrons_per_atom": 1.8, "centre_eV": -9.89, "lower_mark_eV": -10.4, "upper_mark_eV": -7.6}, "Te 5p": {"electrons_per_atom": 4.8, "centre_eV": -1.16, "lower_mark_eV": -2.9, "upper_mark_eV": -0.3}, "Se 4p": {"electrons_per_atom": 5.0, "centre_eV": -1.12, "lower_mark_eV": -3.0, "upper_mark_eV": -0.4}}, "shares_within_0.3_eV_of_the_valence_band_top_percent": {"Te 5p": 52, "Se 4p": 26, "Pb 6s": 10, "Pb 6p": 7, "the rest": 5}, "shares_within_0.3_eV_of_the_conduction_band_bottom_percent": {"Pb 6p": 58, "Te 5p": 13, "Se 4p": 7, "Pb 6s": 7, "Te 5s": 5, "the rest": 10}, "shares_of_the_highest_filled_state_percent": {"Te 5p": 51, "Se 4p": 27, "Pb 6s": 14, "Pb 6p": 5, "the rest": 3}, "shares_of_the_lowest_empty_state_percent": {"Pb 6p": 63, "Te 5p": 10, "Pb 6s": 6, "Se 4p": 6, "Te 5s": 5, "the rest": 10}}, "ground_state": {"method": "r²SCAN+rVV10", "program": "our DFT code", "energy_above_hull_meV_per_atom": 28, "magnetic_order": "none"}, "notes_on_the_results": {"notes": ["Part of Pb 6p lies far down, among the s bands, which pull its lower mark down to −9.9 eV, and can pull its centre too, which comes out at −2.66 eV, so neither is given as a value.", "The highest energy at which Cs 5p holds most of the states is −8.17 eV, and the next band begins 0.40 eV above that."]}, "run_times": {"this_property": ["Our DFT code, r²SCAN+rVV10 single point with density of states (10 atoms, 54 k-points, 432-point k-mesh for the density of states): 42 s on 16 vCPUs (AMD EPYC)."]}}